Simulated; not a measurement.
{"formula": "Na2CrSiO4(CO3)", "space_group": "P2_1/m", "property": "band gap", "method": {"name": "HSE06, without phonons or spin–orbit coupling", "program": "dft", "known_error": "In our tests on 44 magnetic insulators of 3d metals, HSE06 missed the measured gap, mostly an edge of absorption, by 0.7 eV on average, and was usually too wide."}, "notes": ["The least direct gap is taken within one spin.", "HSE06's band edges were sought on its k-mesh, at points where the ground state's bands lie at or near their edges, and where its own levels pointed to a narrower gap. So a place that symmetry doesn't fix is usually taken from those bands, and is only rough.", "Coordinates of k are in the reciprocal axes of the conventional cell.", "The remaining notes are on the crystal's structure and ground state.", "r²SCAN+U can choose the wrong magnetic order, or give one to a crystal that really has none."], "caution": "The crystal's structure or ground state is in some doubt; see the notes after the results.", "structure": {"cell": {"a": 5.144, "b": 6.354, "c": 8.928, "beta": 91.31}, "sites": [["Na", "4f", 0.2431, 0.0117, 0.2651], ["Cr", "2e", 0.196, 0.25, 0.8487], ["Si", "2e", 0.7002, 0.25, 0.0725], ["C", "2e", 0.2766, 0.25, 0.5811], ["O", "2e", 0.0464, 0.25, 0.6395], ["O", "2e", 0.3173, 0.25, 0.4451], ["O", "2e", 0.3876, 0.25, 0.0409], ["O", "2e", 0.4618, 0.25, 0.6845], ["O", "2e", 0.8613, 0.25, 0.9167], ["O", "4f", 0.2156, 0.5422, 0.8313]], "relaxed_in": "r²SCAN+U (U = 1 eV on Cr)", "starting_structure": "a calculated one from the Materials Project"}, "values": {"band_gap_eV": 2.4, "gap_type": "indirect", "valence_top_at": "zone-boundary point k = (0, 0, 0.5)", "conduction_bottom_at": "zone-boundary point k = (0.5, 0.5, 0)", "least_direct_gap_eV": 2.52, "least_direct_gap_at": "near k = (0.46, 0.44, −0.08)", "sizes_of_the_largest_moments_within_atomic_spheres_μB": {"Cr": 1.7}}, "ground_state": {"method": "r²SCAN+U", "program": "dft", "energy_above_hull_meV_per_atom": 78, "band_gap_eV": 0.75, "magnetic_order": "ferromagnetic", "kind_of_order_is_decided_in_this_method": false}, "notes_on_the_results": {"notes": ["Both edges belong to the majority spin.", "The remaining notes are on the crystal's structure and ground state.", "The magnetic order is undecided, since the lowest states are too close to rank with confidence."]}, "run_times": {"this_property": ["HSE06 single point with band energies (24 atoms, 24 k-points, bands at 6 k-points, spin-polarised): 1.9 min on 16 vCPUs (Intel Xeon)."]}}